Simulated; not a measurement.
{"formula": "C3H5KN2O5", "space_group": "Pnnm", "property": "phonon spectrum", "method": {"name": "harmonic phonons by finite displacements in r²SCAN+rVV10", "program": "The DFT code for the forces and phonopy 4.13 for the interpolation, with our own scripts for the force constants and sums", "known_error": "In our tests of r²SCAN on insulators without moments, the highest optical frequency at Γ, without any longitudinal shift, was typically 1.3% from the measured one (91 crystals) and the entropy at 298 K 1.2% (62), with nine in ten within about 6 and 4%, but one soft polar mode was 30% too low."}, "notes": ["The force constants are from frozen waves at 8 distinct wavevectors, on a superlattice that is at least 13 Å across.", "The LO–TO splitting is from Born charges and ε∞ found by perturbation theory with r²SCAN.", "The optical frequencies at Γ are without the shift of the longitudinal modes.", "The sums over the modes are given whether or not the crystal survives to each temperature, and leave out anharmonicity and thermal expansion.", "An instability between the calculated wavevectors could be missed, as could a weak one to a uniform strain.", "The Debye temperature is that of a Debye spectrum with the same mean frequency, and can lie far from the usual one, which rests on the sound waves.", "The dispersion's lines are in the reciprocal axes of the conventional cell, and run from Γ up to the wave that doubles the primitive cell. A point with * is interpolated, which is least sure for the lowest branches, and can make a real mode imaginary. At ζ = 0 the longitudinal modes have their shift for that direction. Only the lowest and the highest modes are listed, and … stands for the rest.", "Wavevectors q are in the reciprocal axes of the conventional cell.", "The remaining notes are on the crystal's structure and ground state.", "The gap in r²SCAN+rVV10 is typically 20 to 30% too narrow, by our tests."], "caution": "Some of these results are doubtful; see the notes after them.", "values": {"has_imaginary_modes": null, "highest_frequency_cm-1": 3668, "optical_frequencies_at_gamma_cm-1": [21, 41, 48, 54, 56, 63, 65, 69, 77, 80, 81, 86, 88, 90, 91, 91, 98, 98, 104, 113, 115, 118, 124, 124, 125, 126, 126, 128, 134, 135, 137, 139, 144, 145, 146, 151, 160, 163, 164, 166, 166, 171, 178, 179, 188, 190, 194, 195, 200, 201, 204, 205, 213, 220, 222, 224, 231, 258, 259, 267, 269, 350, 351, 353, 354, 415, 416, 425, 426, 447, 447, 448, 449, 475, 477, 480, 481, 495, 496, 513, 513, 542, 542, 551, 552, 608, 611, 615, 615, 617, 627, 641, 642, 642, 662, 694, 701, 705, 712, 714, 716, 764, 765, 766, 766, 791, 793, 797, 797, 811, 816, 819, 827, 834, 835, 841, 849, 879, 887, 893, 895, 935, 935, 938, 938, 971, 973, 982, 983, 1135, 1135, 1137, 1137, 1207, 1211, 1214, 1217, 1385, 1388, 1390, 1391, 1394, 1399, 1410, 1414, 1492, 1496, 1504, 1504, 1546, 1547, 1553, 1558, 1641, 1644, 1660, 1668, 1675, 1679, 1697, 1711, 1711, 1712, 1712, 1720, 1729, 1733, 1743, 1773, 3306, 3308, 3317, 3324, 3364, 3369, 3370, 3371, 3415, 3419, 3420, 3434, 3529, 3530, 3530, 3535, 3637, 3639, 3654, 3659], "highest_longitudinal_frequency_at_gamma_cm-1": 3668, "frequencies_at_zone_boundary_cm-1": {"q = (0, 1/2, 0)": [13, 13, 46, 46, 47, 47, 53, 53, 72, 72, 74, 74, 78, 78, 87, 87, 90, 90, 93, 93, 102, 102, 110, 110, 113, 113, 120, 120, 123, 123, 128, 128, 128, 128, 144, 144, 147, 147, 158, 158, 164, 164, 177, 177, 179, 179, 184, 184, 186, 186, 200, 200, 206, 206, 209, 209, 221, 221, 228, 228, 260, 260, 270, 270, 350, 350, 354, 354, 417, 417, 423, 423, 448, 448, 449, 449, 477, 477, 481, 481, 496, 496, 513, 513, 545, 545, 549, 549, 610, 610, 613, 613, 621, 621, 642, 642, 653, 653, 708, 708, 708, 708, 714, 714, 764, 764, 766, 766, 792, 792, 798, 798, 813, 813, 824, 824, 834, 834, 845, 845, 883, 883, 895, 895, 935, 935, 938, 938, 974, 974, 982, 982, 1136, 1136, 1139, 1139, 1208, 1208, 1216, 1216, 1386, 1386, 1391, 1391, 1396, 1396, 1413, 1413, 1494, 1494, 1507, 1507, 1545, 1545, 1557, 1557, 1644, 1644, 1664, 1664, 1679, 1679, 1710, 1710, 1713, 1713, 1723, 1723, 1740, 1740, 1775, 1775, 3307, 3307, 3330, 3330, 3366, 3366, 3372, 3372, 3417, 3417, 3438, 3438, 3530, 3530, 3534, 3534, 3638, 3638, 3664, 3664], "q = (1/2, 1/2, 0)": [19, 19, 42, 42, 60, 60, 62, 62, 78, 78, 84, 84, 87, 87, 89, 89, 92, 92, 108, 108, 111, 111, 112, 112, 112, 112, 131, 131, 131, 131, 133, 133, 140, 140, 151, 151, 151, 151, 166, 166, 167, 167, 177, 177, 177, 177, 179, 179, 195, 195, 200, 200, 203, 203, 207, 207, 221, 221, 231, 231, 257, 257, 273, 273, 327, 327, 334, 334, 416, 416, 425, 425, 448, 448, 449, 449, 473, 473, 484, 484, 490, 490, 511, 511, 555, 555, 559, 559, 612, 612, 613, 613, 625, 625, 633, 633, 638, 638, 699, 699, 707, 707, 713, 713, 768, 768, 769, 769, 785, 785, 793, 793, 816, 816, 824, 824, 841, 841, 843, 843, 885, 885, 890, 890, 946, 946, 949, 949, 973, 973, 983, 983, 1135, 1135, 1136, 1136, 1210, 1210, 1217, 1217, 1387, 1387, 1393, 1393, 1413, 1413, 1418, 1418, 1495, 1495, 1504, 1504, 1554, 1554, 1556, 1556, 1644, 1644, 1661, 1661, 1671, 1671, 1700, 1700, 1704, 1704, 1737, 1737, 1740, 1740, 1743, 1743, 3307, 3307, 3320, 3320, 3373, 3373, 3376, 3376, 3417, 3417, 3426, 3426, 3534, 3534, 3535, 3535, 3638, 3638, 3660, 3660], "q = (1/2, 0, 0)": [19, 19, 44, 44, 56, 56, 64, 64, 76, 76, 77, 77, 84, 84, 92, 92, 101, 101, 110, 110, 115, 115, 115, 115, 122, 122, 124, 124, 127, 127, 137, 137, 140, 140, 140, 140, 154, 154, 163, 163, 165, 165, 171, 171, 178, 178, 189, 189, 194, 194, 195, 195, 203, 203, 217, 217, 220, 220, 230, 230, 257, 257, 272, 272, 328, 328, 332, 332, 420, 420, 422, 422, 448, 448, 449, 449, 473, 473, 484, 484, 490, 490, 512, 512, 552, 552, 562, 562, 611, 611, 614, 614, 625, 625, 632, 632, 639, 639, 699, 699, 705, 705, 715, 715, 768, 768, 770, 770, 787, 787, 790, 790, 816, 816, 824, 824, 841, 841, 843, 843, 885, 885, 890, 890, 945, 945, 949, 949, 973, 973, 983, 983, 1135, 1135, 1136, 1136, 1209, 1209, 1218, 1218, 1389, 1389, 1392, 1392, 1414, 1414, 1419, 1419, 1494, 1494, 1505, 1505, 1552, 1552, 1561, 1561, 1644, 1644, 1662, 1662, 1668, 1668, 1700, 1700, 1701, 1701, 1723, 1723, 1741, 1741, 1752, 1752, 3307, 3307, 3320, 3320, 3372, 3372, 3377, 3377, 3416, 3416, 3426, 3426, 3533, 3533, 3536, 3536, 3638, 3638, 3660, 3660], "q = (0, 0, 1/2)": [28, 28, 37, 37, 69, 69, 70, 70, 73, 73, 78, 78, 80, 80, 87, 87, 95, 95, 97, 97, 112, 112, 113, 113, 118, 118, 118, 118, 126, 126, 129, 129, 132, 132, 137, 137, 143, 143, 152, 152, 166, 166, 174, 174, 174, 174, 186, 186, 190, 190, 200, 200, 201, 201, 212, 212, 220, 220, 225, 225, 258, 258, 267, 267, 350, 350, 353, 353, 415, 415, 425, 425, 447, 447, 448, 448, 482, 482, 493, 493, 495, 495, 520, 520, 542, 542, 551, 551, 609, 609, 614, 614, 638, 638, 641, 641, 677, 677, 696, 696, 720, 720, 731, 731, 763, 763, 764, 764, 794, 794, 795, 795, 817, 817, 823, 823, 836, 836, 842, 842, 885, 885, 892, 892, 935, 935, 938, 938, 972, 972, 983, 983, 1135, 1135, 1137, 1137, 1209, 1209, 1215, 1215, 1386, 1386, 1390, 1390, 1402, 1402, 1407, 1407, 1494, 1494, 1503, 1503, 1549, 1549, 1552, 1552, 1642, 1642, 1670, 1670, 1684, 1684, 1701, 1701, 1712, 1712, 1717, 1717, 1722, 1722, 1739, 1739, 3307, 3307, 3319, 3319, 3366, 3366, 3369, 3369, 3416, 3416, 3423, 3423, 3530, 3530, 3532, 3532, 3638, 3638, 3654, 3654], "q = (0, 1/2, 1/2)": [43, 43, 61, 61, 64, 64, 68, 68, 74, 74, 77, 77, 82, 82, 86, 86, 96, 96, 100, 100, 104, 104, 104, 104, 119, 119, 121, 121, 124, 124, 126, 126, 128, 128, 131, 131, 141, 141, 155, 155, 168, 168, 174, 174, 179, 179, 180, 180, 200, 200, 201, 201, 203, 203, 204, 204, 221, 221, 222, 222, 259, 259, 268, 268, 350, 350, 354, 354, 417, 417, 422, 422, 447, 447, 448, 448, 482, 482, 494, 494, 495, 495, 519, 519, 545, 545, 548, 548, 609, 609, 613, 613, 640, 640, 642, 642, 664, 664, 702, 702, 718, 718, 732, 732, 763, 763, 765, 765, 794, 794, 795, 795, 817, 817, 822, 822, 836, 836, 842, 842, 885, 885, 891, 891, 935, 935, 938, 938, 972, 972, 982, 982, 1137, 1137, 1137, 1137, 1208, 1208, 1216, 1216, 1386, 1386, 1391, 1391, 1401, 1401, 1407, 1407, 1494, 1494, 1505, 1505, 1547, 1547, 1553, 1553, 1643, 1643, 1676, 1676, 1681, 1681, 1703, 1703, 1713, 1713, 1714, 1714, 1730, 1730, 1733, 1733, 3307, 3307, 3322, 3322, 3365, 3365, 3370, 3370, 3416, 3416, 3424, 3424, 3530, 3530, 3532, 3532, 3638, 3638, 3655, 3655], "q = (1/2, 1/2, 1/2)": [58, 58, 72, 72, 74, 74, 77, 77, 78, 78, 80, 80, 88, 88, 96, 96, 97, 97, 101, 101, 108, 108, 111, 111, 117, 117, 121, 121, 123, 123, 130, 130, 135, 135, 143, 143, 158, 158, 168, 168, 172, 172, 173, 173, 178, 178, 185, 185, 199, 199, 201, 201, 201, 201, 203, 203, 218, 218, 229, 229, 255, 255, 271, 271, 326, 326, 333, 333, 415, 415, 424, 424, 447, 447, 448, 448, 478, 478, 489, 489, 497, 497, 520, 520, 554, 554, 558, 558, 611, 611, 611, 611, 630, 630, 635, 635, 660, 660, 698, 698, 716, 716, 724, 724, 766, 766, 767, 767, 784, 784, 791, 791, 820, 820, 830, 830, 840, 840, 840, 840, 883, 883, 887, 887, 946, 946, 949, 949, 973, 973, 983, 983, 1135, 1135, 1136, 1136, 1209, 1209, 1217, 1217, 1387, 1387, 1393, 1393, 1409, 1409, 1415, 1415, 1494, 1494, 1504, 1504, 1552, 1552, 1554, 1554, 1644, 1644, 1660, 1660, 1674, 1674, 1702, 1702, 1711, 1711, 1722, 1722, 1726, 1726, 1741, 1741, 3307, 3307, 3319, 3319, 3371, 3371, 3373, 3373, 3416, 3416, 3423, 3423, 3534, 3534, 3534, 3534, 3638, 3638, 3656, 3656], "q = (1/2, 0, 1/2)": [62, 62, 63, 63, 66, 66, 76, 76, 83, 83, 88, 88, 91, 91, 93, 93, 95, 95, 107, 107, 109, 109, 114, 114, 118, 118, 124, 124, 126, 126, 130, 130, 131, 131, 143, 143, 144, 144, 168, 168, 170, 170, 173, 173, 186, 186, 187, 187, 192, 192, 196, 196, 207, 207, 208, 208, 220, 220, 227, 227, 255, 255, 270, 270, 328, 328, 331, 331, 419, 419, 421, 421, 447, 447, 448, 448, 478, 478, 490, 490, 497, 497, 520, 520, 551, 551, 561, 561, 610, 610, 612, 612, 630, 630, 637, 637, 659, 659, 698, 698, 716, 716, 724, 724, 766, 766, 767, 767, 787, 787, 788, 788, 822, 822, 829, 829, 840, 840, 840, 840, 883, 883, 887, 887, 945, 945, 949, 949, 973, 973, 983, 983, 1135, 1135, 1136, 1136, 1209, 1209, 1217, 1217, 1390, 1390, 1391, 1391, 1410, 1410, 1414, 1414, 1494, 1494, 1504, 1504, 1551, 1551, 1555, 1555, 1643, 1643, 1665, 1665, 1667, 1667, 1700, 1700, 1714, 1714, 1718, 1718, 1729, 1729, 1741, 1741, 3307, 3307, 3319, 3319, 3370, 3370, 3373, 3373, 3416, 3416, 3423, 3423, 3534, 3534, 3534, 3534, 3637, 3637, 3656, 3656]}, "dispersion_cm-1": {"(ζ, 0, 0)": {"ζ = 0": [0, 0, 0, 21, 41, 48, 54, 56, 63, 65, 69, 77, 81, 81, 86, 87, 90, "…", 3537, 3637, 3639, 3654, 3668], "ζ = 1/4*": [9, 24, 41, 44, 45, 47, 64, 64, 71, 71, 78, 82, 84, 85, 85, "…", 3537, 3637, 3638, 3656, 3665], "ζ = 1/2": [19, 19, 44, 44, 56, 56, 64, 64, 76, 76, 77, 77, 84, 84, 92, 92, 101, 101, 110, 110, 115, 115, 115, 115, 122, 122, 124, 124, 127, 127, "…", 3426, 3426, 3533, 3533, 3536, 3536, 3638, 3638, 3660, 3660]}, "(0, ζ, 0)": {"ζ = 0": [0, 0, 0, 21, 41, 48, 54, 56, 63, 65, 69, 77, 80, 81, 86, 87, 90, "…", 3535, 3637, 3639, 3659, 3668], "ζ = 1/4*": [7, 19, 24, 42, 45, 49, 52, 55, 63, 68, 70, 76, 77, 79, 84, "…", 3535, 3637, 3639, 3661, 3666], "ζ = 1/2": [13, 13, 46, 46, 47, 47, 53, 53, 73, 73, 74, 74, 78, 78, 87, 87, 90, 90, 93, 93, 102, 102, 110, 110, 113, 113, 120, 120, 123, 123, "…", 3438, 3438, 3530, 3530, 3534, 3534, 3638, 3638, 3664, 3664]}, "(0, 0, ζ)": {"ζ = 0": [0, 0, 0, 21, 41, 48, 54, 56, 63, 65, 69, 77, 80, 81, 86, 87, 91, "…", 3535, 3637, 3639, 3654, 3659], "ζ = 1/4*": [12, 16, 41, 43, 49, 54, 56, 61, 67, 71, 71, 77, 85, 85, 86, "…", 3534, 3637, 3639, 3654, 3657], "ζ = 1/2": [28, 28, 37, 37, 69, 69, 70, 70, 73, 73, 78, 78, 80, 80, 87, 87, 95, 95, 97, 97, 112, 112, 113, 113, 118, 118, 118, 118, 126, 126, "…", 3423, 3423, 3530, 3530, 3532, 3532, 3638, 3638, 3654, 3654]}}, "density_of_states": {"bin_width_cm-1": 200, "percent_of_modes": [27, 8, 10, 12, 10, 2, 4, 6, 8, 0, 0, 0, 0, 0, 0, 0, 4, 4, 2]}, "mean_frequency_cm-1": 958, "mean_frequency_by_element_cm-1": {"K": 139, "C": 967, "O": 459, "N": 707, "H": 1714}, "debye_temperature_of_the_mean_frequency_K": 1837, "widest_gap_cm-1": 1529, "branch_groups": [{"branches": 60, "range_cm-1": [0, 231], "kinetic_energy_percent": {"O": 52, "K": 20, "N": 15}}, {"branches": 4, "range_cm-1": [255, 273], "kinetic_energy_percent": {"O": 84}}, {"branches": 4, "range_cm-1": [326, 373], "kinetic_energy_percent": {"N": 47, "O": 30, "H": 11, "C": 11}}, {"branches": 4, "range_cm-1": [415, 426], "kinetic_energy_percent": {"O": 88}}, {"branches": 4, "range_cm-1": [447, 450], "kinetic_energy_percent": {"O": 68, "C": 17}}, {"branches": 6, "range_cm-1": [472, 501], "kinetic_energy_percent": {"C": 43, "H": 36, "O": 14}}, {"branches": 2, "range_cm-1": [511, 520], "kinetic_energy_percent": {"H": 89}}, {"branches": 4, "range_cm-1": [542, 562], "kinetic_energy_percent": {"O": 57, "C": 16, "N": 15, "H": 12}}, {"branches": 10, "range_cm-1": [608, 682], "kinetic_energy_percent": {"H": 59, "O": 20, "N": 11}}, {"branches": 6, "range_cm-1": [694, 741], "kinetic_energy_percent": {"H": 93}}, {"branches": 4, "range_cm-1": [763, 770], "kinetic_energy_percent": {"C": 70, "H": 14}}, {"branches": 4, "range_cm-1": [784, 803], "kinetic_energy_percent": {"O": 53, "C": 34}}, {"branches": 8, "range_cm-1": [811, 849], "kinetic_energy_percent": {"H": 48, "C": 42}}, {"branches": 4, "range_cm-1": [879, 902], "kinetic_energy_percent": {"H": 87}}, {"branches": 4, "range_cm-1": [935, 949], "kinetic_energy_percent": {"O": 31, "C": 30, "N": 29}}, {"branches": 2, "range_cm-1": [971, 975], "kinetic_energy_percent": {"N": 72, "O": 14}}, {"branches": 2, "range_cm-1": [982, 983], "kinetic_energy_percent": {"N": 71, "O": 15}}, {"branches": 4, "range_cm-1": [1134, 1141], "kinetic_energy_percent": {"H": 49, "N": 25, "O": 23}}, {"branches": 4, "range_cm-1": [1207, 1220], "kinetic_energy_percent": {"H": 41, "C": 37, "O": 13}}, {"branches": 8, "range_cm-1": [1385, 1420], "kinetic_energy_percent": {"C": 50, "O": 23, "H": 19}}, {"branches": 2, "range_cm-1": [1492, 1496], "kinetic_energy_percent": {"C": 33, "H": 29, "N": 26, "O": 11}}, {"branches": 2, "range_cm-1": [1503, 1509], "kinetic_energy_percent": {"H": 37, "N": 28, "C": 28}}, {"branches": 4, "range_cm-1": [1545, 1565], "kinetic_energy_percent": {"H": 63, "N": 16, "C": 16}}, {"branches": 2, "range_cm-1": [1641, 1647], "kinetic_energy_percent": {"H": 80, "C": 11}}, {"branches": 4, "range_cm-1": [1660, 1684], "kinetic_energy_percent": {"C": 65, "O": 26}}, {"branches": 10, "range_cm-1": [1697, 1777], "kinetic_energy_percent": {"C": 49, "H": 27, "O": 19}}, {"branches": 2, "range_cm-1": [3306, 3308], "kinetic_energy_percent": {"H": 92}}, {"branches": 2, "range_cm-1": [3317, 3336], "kinetic_energy_percent": {"H": 93}}, {"branches": 4, "range_cm-1": [3364, 3381], "kinetic_energy_percent": {"H": 95}}, {"branches": 4, "range_cm-1": [3415, 3441], "kinetic_energy_percent": {"H": 94}}, {"branches": 4, "range_cm-1": [3529, 3537], "kinetic_energy_percent": {"H": 91}}, {"branches": 2, "range_cm-1": [3637, 3639], "kinetic_energy_percent": {"H": 94}}, {"branches": 2, "range_cm-1": [3654, 3668], "kinetic_energy_percent": {"H": 94}}], "zero_point_energy_meV_per_atom": 178.1, "vibrational_free_energy_meV_per_atom": {"50 K": 178, "100 K": 176, "200 K": 168, "298 K": 156, "600 K": 93, "1000 K": -32}, "vibrational_entropy_J_per_K_mol_atoms": {"50 K": 1.6, "100 K": 4.8, "200 K": 10.2, "298 K": 14.6, "600 K": 24.9, "1000 K": 34.6}, "isochoric_heat_capacity_J_per_K_mol_atoms": {"50 K": 3.0, "100 K": 6.1, "200 K": 9.7, "298 K": 12.3, "600 K": 17.3, "1000 K": 20.4}, "isochoric_specific_heat_at_298_K_J_per_g_K": 1.04, "mean_on_site_force_constant_N_per_m": {"K": 53, "C": 883, "O": 461, "N": 834, "H": 264}, "rms_displacement_along_one_axis_at_298_K_Å": null, "rms_displacement_along_one_axis_at_0_K_Å": null, "rms_displacement_by_axis_at_298_K_Å": null}, "structure": {"cell": {"a": 7.669, "b": 12.686, "c": 6.531}, "sites": [["K", "4e", 0, 0, 0.2439], ["C", "4g", 0.1692, 0.2474, 0], ["C", "4g", 0.3637, 0.8584, 0], ["C", "4g", 0.3712, 0.2514, 0], ["O", "4g", 0.0946, 0.3349, 0], ["O", "4g", 0.0991, 0.1584, 0], ["O", "4g", 0.2171, 0.5381, 0], ["O", "4g", 0.3048, 0.9493, 0], ["O", "4g", 0.4446, 0.3375, 0], ["N", "4g", 0.2629, 0.7731, 0], ["N", "4g", 0.4547, 0.1573, 0], ["H", "4g", 0.1111, 0.5799, 0], ["H", "4g", 0.1315, 0.785, 0], ["H", "4g", 0.1795, 0.4642, 0], ["H", "4g", 0.3165, 0.7001, 0], ["H", "4g", 0.3831, 0.0889, 0]], "relaxed_in": "r²SCAN+rVV10", "starting_structure": "a measured one from the Crystallography Open Database"}, "ground_state": {"method": "r²SCAN+rVV10", "program": "dft", "energy_above_hull_meV_per_atom": 56, "magnetic_order": "none"}, "notes_on_the_results": {"notes": ["The mode of 13 cm⁻¹ at q = (0, 1/2, 0) is within the calculation's noise of zero, and so might be imaginary.", "The zone's boundary is listed only where a wave doubles the cell. The softest mode there has 49% of its kinetic energy on O, 22% on K, 14% on C and 12% on N, and moves the atoms mostly along c.", "A mode at Γ or on the zone's boundary is too soft, beside the calculation's noise, to be sure of its frequency or that it's real, so the displacements are unsettled and may be far off, and the sums at 50 to 200 K are less sure than the rest.", "The remaining notes are on the crystal's structure and ground state.", "Its volume ends 7% smaller than in the measured structure from which it began."]}, "run_times": {"this_property": ["r²SCAN+rVV10 single point, 260 runs: from 12 s (64 atoms, 32 k-points) to 90 s (128 atoms, 16 k-points) on 16 vCPUs, summing to 2.2 h.", "r²SCAN DFPT permittivity and Born charges with their ground state (64 atoms, 18 k-points, further k-points of its own for the field's response): 26 s on 16 vCPUs (AMD EPYC).", "phonopy, phonon spectrum and thermal properties from given force constants (64 atoms): 13 s on 4 vCPUs (AMD EPYC).", "phonopy, phonon density of states from given force constants (64 atoms): 4 s on 4 vCPUs (Intel Xeon).", "phonopy, phonon dispersion from given force constants (64 atoms): 6 s on 4 vCPUs (Intel Xeon).", "Together these used 35 vCPU-hours."]}}